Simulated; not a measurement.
{"formula": "In2NpBr4F2", "space_group": "C2/m", "property": "magnetic ground state among collinear orders", "method": {"name": "r²SCAN+rVV10", "program": "dft", "known_error": "On compounds of Ce, Yb and the actinides in our tests, it told rightly whether a magnet has a net moment or is an antiferromagnet in 29 of 41, and gave moments to 30 of 43 that have no magnetic order."}, "notes": ["The moments are spins alone, and a site's is that within a sphere whose radius is about 0.4 of its atom's shortest bond.", "The values with spin–orbit coupling rest on a further run, with no atom moved and the spins started along c. All the others leave it out. A small change in an actinide's spin doesn't show that the coupling matters little.", "A partly filled 5f shell has several states in r²SCAN, and a calculation can end in one that is up to 0.1 eV per atom above the lowest, with another gap and another ranking of the magnetic orders.", "The moments on neptunium are the spins alone, without the orbital moment, which opposes the spin and is usually as large or larger. The real moments on neptunium, and their order, may be quite different, or they may vanish.", "r²SCAN puts the filled 5f levels of neptunium too high and the empty ones too low, so the real gap may be much wider than r²SCAN's, as it was by 1.5 to 2 eV in our tests of three dioxides."], "caution": "Some of these results are doubtful; see the notes after them.", "values": {"magnetic_order": "ferromagnetic", "kind_of_order_is_decided_in_this_method": false, "net_moment_μB_per_formula_unit": 3.0, "magnetisation_T": 0.14, "site_moments_μB": {"Np": 2.54}, "with_spin_orbit": {"sizes_of_spin_moments_μB": {"Np": 2.41}, "net_spin_moment_μB_per_formula_unit": 2.88}, "without_it_on_the_same_k_points": {"sizes_of_spin_moments_μB": {"Np": 2.54}, "net_spin_moment_μB_per_formula_unit": 3.0}, "list_of_orders": [{"order": "spins opposed in all of the Np–Np pairs at 5.72 Å and none at 7.00 Å", "energy_meV_per_magnetic_atom": -0.1}, {"order": "parallel spins", "energy_meV_per_magnetic_atom": 0}, {"order": "spins opposed in all of the Np–Np pairs at 5.72 Å and all at 7.00 Å", "energy_meV_per_magnetic_atom": 0.2}, {"order": "spins opposed in none of the Np–Np pairs at 5.72 Å and half at 7.00 Å", "energy_meV_per_magnetic_atom": 0.3}]}, "structure": {"cell": {"a": 11.675, "b": 7.744, "c": 5.719, "beta": 100.49}, "sites": [["In", "4i", 0.3082, 0, 0.6642], ["Np", "2a", 0, 0, 0], ["Br", "8j", 0.1122, 0.2557, 0.7812], ["F", "4i", 0.1414, 0, 0.2871]], "relaxed_in": "r²SCAN+rVV10", "starting_structure": "a calculated one from the Alexandria database"}, "ground_state": {"method": "r²SCAN+rVV10", "program": "dft", "energy_above_hull_meV_per_atom": 176}, "notes_on_the_results": {"notes": ["By their coarse meshes of k-points, the list's energies can be several meV off.", "The lowest orders that were compared lie within 1 meV per magnetic atom of each other, so in this method the crystal would order only below about 10 K, if at all, unless other pairs of spins couple more strongly.", "The crystal's relaxation moved far from the starting structure.", "The magnetic order is undecided, since the lowest states are too close to rank with confidence. One of them has opposed spins and no net moment, and the values are for another.", "No state is clearly lower than this one, of those found from 11 collinear starts. The list's distances and energies, per Np, are from rougher runs with fewer k-points, on the structure relaxed from parallel spins. With the full k-points, and relaxed only where that promised a gain, the best other state lies 0.1 meV per Np lower. That is so slight that parallel spins are shown by convention. The gap depends on the order: in r²SCAN+rVV10 and on the same k-points, another state, with opposed spins and no net moment, has a gap that is 0.07 eV wider. The list leaves out further states, from +0.3 up."]}}